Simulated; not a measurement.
{"formula": "Ca4O(PO4)2", "space_group": "P2_1", "property": "spin–orbit splittings at the band edges", "method": {"name": "r²SCAN with spin–orbit coupling", "program": "dft", "known_error": "In our tests on 11 semiconductors with no atom heavier than tellurium, r²SCAN's split-off energies were typically 5% under the measured ones (in Carrier and Wei, arXiv:cond-mat/0403409), while its gaps are usually too narrow, and its spin splittings have had only one test against measurement (Sakano et al., arXiv:1205.3005)."}, "notes": ["The bands, and so the gap, were made self-consistent with spin–orbit coupling, with no atom moved.", "Coordinates of k are in the reciprocal axes of the conventional cell.", "The remaining notes are on the crystal's structure and ground state.", "The gap in r²SCAN is typically 20 to 30% too narrow, by our tests."], "structure": {"cell": {"a": 6.999, "b": 11.944, "c": 9.432, "beta": 90.85}, "sites": [["Ca", "2a", 0.0133, 0, 0.3628], ["Ca", "2a", 0.0324, 0.7748, 0.8935], ["Ca", "2a", 0.2301, 0.2348, 0.4683], ["Ca", "2a", 0.248, 0.5098, 0.0127], ["Ca", "2a", 0.2583, 0.0395, 0.7436], ["Ca", "2a", 0.2708, 0.7312, 0.2526], ["Ca", "2a", 0.4675, 0.2297, 0.1027], ["Ca", "2a", 0.4867, 0.9848, 0.4127], ["P", "2a", 0.2319, 0.3229, 0.7852], ["P", "2a", 0.239, 0.008, 0.0895], ["P", "2a", 0.2368, 0.4726, 0.3198], ["P", "2a", 0.2904, 0.7571, 0.6248], ["O", "2a", 0.0425, 0.2985, 0.7064], ["O", "2a", 0.0797, 0.5491, 0.2612], ["O", "2a", 0.0825, 0.958, 0.9929], ["O", "2a", 0.096, 0.6955, 0.6263], ["O", "2a", 0.1653, 0.1172, 0.1596], ["O", "2a", 0.2089, 0.4347, 0.4745], ["O", "2a", 0.2288, 0.2952, 0.9446], ["O", "2a", 0.2309, 0.0592, 0.5099], ["O", "2a", 0.2476, 0.3655, 0.227], ["O", "2a", 0.2645, 0.6932, 0.0156], ["O", "2a", 0.2705, 0.4509, 0.774], ["O", "2a", 0.2901, 0.9293, 0.2137], ["O", "2a", 0.2891, 0.8419, 0.75], ["O", "2a", 0.3276, 0.8143, 0.4835], ["O", "2a", 0.3851, 0.2528, 0.7113], ["O", "2a", 0.4137, 0.0373, -0.0014], ["O", "2a", 0.4218, 0.5406, 0.314], ["O", "2a", 0.4585, 0.6748, 0.6578]], "relaxed_in": "r²SCAN", "starting_structure": "a measured one from the Crystallography Open Database"}, "values": {"r²SCAN_gap_without_the_coupling_eV": 5.13, "r²SCAN_gap_with_the_coupling_eV": 5.13, "valence_top_at": "zone-boundary point k = (0, 0, 0.5)", "conduction_bottom_at": "Γ", "valence_spin_splitting_meV": 0, "valence_spin_splitting_coefficient_α_eV_Å": "under 0.05", "conduction_spin_splitting_meV": 0, "conduction_spin_splitting_coefficient_α_eV_Å": "under 0.05"}, "ground_state": {"method": "r²SCAN", "program": "dft", "energy_above_hull_meV_per_atom": 0, "magnetic_order": "none"}, "notes_on_the_results": {"notes": ["Without the coupling, neither edge is a threefold level that lies clear of the other bands, so no split-off energy is given.", "Spins at the valence edge: the band's two branches lie within 1 meV of each other. Near the zone-boundary point k = (0, 0, 0.5) they have no splitting that is linear in k, or one with a coefficient under 0.05 eV Å. The fit gives about 0.010, which is too small to be resolved here.", "Spins at the conduction edge: the band's two branches lie within 1 meV of each other. Near Γ they have no splitting that is linear in k, or one with a coefficient under 0.05 eV Å."]}, "run_times": {"this_property": ["r²SCAN+SOC single point with band energies (60 atoms, 12 k-points, with a search for the band edges over many further k-points): 8.1 min on 16 vCPUs (AMD EPYC)."]}}